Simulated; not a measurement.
{"material": "amorphous Ga₀.₇Ba₀.₃O₁.₃₅ on GaN", "family": "amorphous insulators on GaN and silicon carbide", "design": {"channel": "GaN", "host": "Ga", "guest": "Ba", "share": 0.3, "nitrogen": 0}, "what": "one cell of amorphous Ga₀.₇Ba₀.₃O₁.₃₅", "formula": "Ba14Ga34O65", "method": "Quenched from the melt with the learned potential PET-MAD, which also gave the vibrations, and relaxed with its cell in r²SCAN (our DFT code). The gap with vibrations is from one snapshot, so its difference from the gap at rest is noisy. A gap is at Γ. It passes over one filled level for every 20 anions, and up to as many empty ones that are spread over fewer than ten atoms. The optical permittivity is from r²SCAN in VASP.", "check_against_measurements": {"summary": "Barriers for holes were compared with 18 photoemission values from three groups, mostly of simple oxides on GaN. A change of insulator within one group's values was 0.63 eV off, against 1.03 eV for predicting no change, but among the metal oxides alone it was hardly better than predicting no change. Barriers for electrons failed the same check (1.6 eV off, no better than no change), and oxynitrides, the interface's own dipole and the other properties are unchecked.", "properties": {"barrier for holes": {"bar": "missed, with an error in a change of 0.63 eV, where 0.5 was allowed and predicting no change gives 1.03", "least_change_taken_as_resolved": "0.65 eV"}}, "failed": {"barrier for electrons": "an error in a change of 1.63 eV, against a bar of 0.50 and 1.60 for predicting no change"}}, "known_limit": "Against 12 measured cases on GaN and SiC, ten of this method's conduction edges were within about 0.8 eV, as often high as low. MgO's was about 3 eV too low, and that of an oxide of Al and Ti 1.5 eV too high. So a change in the barrier for electrons between insulators was no better than predicting none.", "caveats": ["By our own rule, a cell is partly crystallised if its cations' strongest Bragg peak is over half a perfect crystal's. Glassy ones have 0.15 to 0.4 of it, and some lie between.", "The hybrid's gaps of these glasses can miss those of real films by about 2 eV either way. Silica's is 9.9 eV against a measured 8.9 (Afanas'ev and Stesmans, 2000), and MgO's barriers on GaN are 2.3 eV for holes and 0.1 for electrons, against a measured 1.2 and 2.8 (Supardan and colleagues, 2019)."], "quench_ps": 14.4, "partly_crystallised": false, "density_g_cm3": 5.045, "optical_permittivity_zz": 3.25, "gap_ev": {"r2scan": 2.997, "hse06": 4.072, "dielectric_dependent_pbe0": 5.354, "dielectric_dependent_pbe0_with_vibrations": 5.299}, "cations": {"Ba": {"anions_around": 6.357, "median_bond_angstrom": 2.779}, "Ga": {"anions_around": 4.059, "median_bond_angstrom": 1.86}}, "largest_force_left_ev_angstrom": 0.04, "structure_from_learned_potential": {"lattice_angstrom": [[12.081, 0.0, 0.0], [0.0, 12.081, 0.0], [0.0, 0.0, 12.081]], "sites_fractional": [["O", 0.0262, 0.1146, 0.8537], ["O", 0.8783, 0.9573, 0.0158], ["O", 0.2453, 0.7663, 0.4361], ["O", 0.4197, 0.7527, 0.3179], ["Ga", 0.5984, 0.9984, 0.8367], ["Ga", 0.8047, 0.1641, 0.4116], ["Ba", 0.9519, 0.4809, 0.0111], ["Ga", 0.4105, 0.9404, 0.0693], ["O", 0.2675, 0.1698, 0.2402], ["Ga", 0.3402, 0.2827, 0.3183], ["O", 0.7971, 0.56, 0.2726], ["Ga", 0.5999, 0.2721, 0.3858], ["Ga", 0.1926, 0.4813, 0.8706], ["O", 0.897, 0.6252, 0.6223], ["O", 0.6641, 0.2843, 0.8055], ["Ga", 0.8256, 0.7258, 0.5348], ["Ba", 0.3806, 0.7226, 0.6724], ["O", 0.1345, 0.6776, 0.6283], ["O", 0.6388, 0.734, 0.2565], ["Ba", 0.6535, 0.903, 0.4434], ["O", 0.7443, 0.3124, 0.3531], ["Ba", 0.5329, 0.4221, 0.1328], ["O", 0.3032, 0.9247, 0.1763], ["Ga", 0.778, 0.0528, 0.9585], ["O", 0.0564, 0.1015, 0.1044], ["O", 0.0484, 0.9195, 0.5681], ["Ga", 0.7774, 0.3092, 0.8993], ["Ga", 0.3693, 0.8574, 0.429], ["O", 0.3353, 0.3954, 0.2153], ["O", 0.6269, 0.0406, 0.9905], ["O", 0.1044, 0.9055, 0.965], ["O", 0.5131, 0.8294, 0.0746], ["O", 0.472, 0.2344, 0.9855], ["Ga", 0.5581, 0.1488, 0.0779], ["O", 0.2467, 0.5167, 0.0134], ["O", 0.2238, 0.7417, 0.958], ["O", 0.8584, 0.2507, 0.5361], ["O", 0.8604, 0.0269, 0.4577], ["O", 0.527, 0.477, 0.905], ["Ga", 0.9954, 0.0826, 0.2413], ["Ga", 0.3513, 0.0477, 0.2553], ["Ga", 0.4912, 0.4868, 0.4907], ["Ga", 0.2301, 0.4885, 0.1688], ["Ga", 0.6728, 0.6143, 0.3479], ["O", 0.5843, 0.8506, 0.8276], ["O", 0.8936, 0.3438, 0.1863], ["O", 0.3466, 0.9807, 0.9411], ["O", 0.1481, 0.3363, 0.8693], ["Ga", 0.5008, 0.7274, 0.192], ["O", 0.9078, 0.7723, 0.4087], ["Ga", 0.0327, 0.3272, 0.2646], ["Ga", 0.013, 0.027, 0.9783], ["Ga", 0.3167, 0.6463, 0.364], ["O", 0.4705, 0.8648, 0.5377], ["O", 0.6676, 0.6726, 0.991], ["O", 0.9746, 0.4091, 0.3886], ["O", 0.9841, 0.6965, 0.0397], ["Ga", 0.9584, 0.9125, 0.4404], ["Ba", 0.8912, 0.0607, 0.6676], ["O", 0.7494, 0.5646, 0.7963], ["Ga", 0.9828, 0.3329, 0.5489], ["Ga", 0.3399, 0.6396, 0.9887], ["O", 0.8228, 0.1944, 0.9987], ["Ba", 0.7924, 0.7704, 0.7955], ["O", 0.5135, 0.1, 0.7716], ["O", 0.548, 0.3446, 0.5107], ["O", 0.7868, 0.8539, 0.6021], ["Ga", 0.1048, 0.8221, 0.6734], ["O", 0.6529, 0.2386, 0.1494], ["O", 0.0388, 0.9553, 0.3141], ["O", 0.0696, 0.5727, 0.843], ["Ga", 0.067, 0.7384, 0.9215], ["Ba", 0.7281, 0.4438, 0.6381], ["O", 0.2075, 0.6075, 0.2612], ["O", 0.0678, 0.237, 0.6428], ["Ba", 0.4708, 0.1444, 0.5709], ["O", 0.4254, 0.3159, 0.7467], ["O", 0.4865, 0.253, 0.2928], ["O", 0.5052, 0.5293, 0.6419], ["O", 0.008, 0.7855, 0.7889], ["Ga", 0.4529, 0.4656, 0.7741], ["Ba", 0.253, 0.3884, 0.6147], ["Ga", 0.8357, 0.4226, 0.3101], ["Ba", 0.2451, 0.2074, 0.0289], ["Ba", 0.1641, 0.0921, 0.4711], ["Ba", 0.1376, 0.8106, 0.1795], ["O", 0.231, 0.8765, 0.7403], ["O", 0.7454, 0.4258, 0.9962], ["O", 0.2992, 0.2593, 0.4617], ["Ga", 0.521, 0.2398, 0.8386], ["Ba", 0.8074, 0.7735, 0.1305], ["O", 0.7026, 0.6506, 0.4899], ["O", 0.3463, 0.538, 0.4657], ["Ga", 0.8001, 0.2253, 0.151], ["O", 0.844, 0.1195, 0.2532], ["O", 0.9052, 0.337, 0.8193], ["O", 0.4726, 0.0521, 0.1578], ["O", 0.4305, 0.6923, 0.8827], ["Ba", 0.0596, 0.6165, 0.4367], ["Ga", 0.0261, 0.591, 0.6949], ["O", 0.5574, 0.5174, 0.3544], ["O", 0.1064, 0.3997, 0.1581], ["O", 0.0454, 0.4599, 0.6064], ["Ga", 0.0346, 0.2582, 0.7987], ["O", 0.4187, 0.6221, 0.12], ["O", 0.3069, 0.5213, 0.7817], ["Ga", 0.5512, 0.7579, 0.9411], ["Ga", 0.6682, 0.5338, 0.915], ["Ga", 0.2393, 0.8893, 0.8898], ["O", 0.0459, 0.1967, 0.3328], ["O", 0.7514, 0.0163, 0.8139], ["O", 0.3553, 0.0069, 0.3999], ["O", 0.6528, 0.1347, 0.4411]]}, "structure_after_r2scan": {"lattice_angstrom": [[12.521, -0.125, -0.19], [-0.125, 11.978, 0.0], [-0.19, 0.0, 11.707]], "sites_fractional": [["O", 0.0272, 0.1127, 0.8509], ["O", 0.879, 0.9532, 0.0131], ["O", 0.2587, 0.7705, 0.4435], ["O", 0.4335, 0.7566, 0.3327], ["Ga", 0.6017, 0.9956, 0.837], ["Ga", 0.7978, 0.1626, 0.4122], ["Ba", 0.9537, 0.4774, 0.0029], ["Ga", 0.4108, 0.9354, 0.0662], ["O", 0.2691, 0.1612, 0.2307], ["Ga", 0.3391, 0.2775, 0.3129], ["O", 0.7917, 0.5645, 0.2756], ["Ga", 0.5992, 0.2714, 0.3777], ["Ga", 0.196, 0.481, 0.8694], ["O", 0.9042, 0.607, 0.6074], ["O", 0.6616, 0.286, 0.7979], ["Ga", 0.8334, 0.7177, 0.5332], ["Ba", 0.3695, 0.7222, 0.6727], ["O", 0.1306, 0.6798, 0.6217], ["O", 0.6414, 0.7401, 0.2607], ["Ba", 0.6528, 0.894, 0.459], ["O", 0.7399, 0.3219, 0.3626], ["Ba", 0.5207, 0.4234, 0.1292], ["O", 0.3108, 0.9137, 0.1778], ["Ga", 0.7778, 0.0499, 0.9629], ["O", 0.0519, 0.1082, 0.1039], ["O", 0.0424, 0.9217, 0.5635], ["Ga", 0.7782, 0.3066, 0.8904], ["Ga", 0.3784, 0.864, 0.4372], ["O", 0.3259, 0.3908, 0.2082], ["O", 0.6327, 0.0412, 0.9963], ["O", 0.102, 0.9081, 0.9668], ["O", 0.5137, 0.8302, 0.0749], ["O", 0.4779, 0.2338, 0.9864], ["Ga", 0.5608, 0.1471, 0.0831], ["O", 0.2486, 0.5207, 0.0151], ["O", 0.2217, 0.7449, 0.9592], ["O", 0.861, 0.2447, 0.538], ["O", 0.8461, 0.0188, 0.453], ["O", 0.5341, 0.4802, 0.9031], ["Ga", 0.9901, 0.0922, 0.2413], ["Ga", 0.3555, 0.0449, 0.2531], ["Ga", 0.4883, 0.4854, 0.4868], ["Ga", 0.2269, 0.4914, 0.172], ["Ga", 0.6704, 0.6142, 0.349], ["O", 0.592, 0.8456, 0.8298], ["O", 0.8896, 0.3523, 0.1871], ["O", 0.3371, 0.9863, 0.9426], ["O", 0.1446, 0.3366, 0.8714], ["Ga", 0.5042, 0.7323, 0.1999], ["O", 0.9067, 0.7676, 0.4005], ["Ga", 0.0247, 0.3354, 0.2681], ["Ga", 0.0094, 0.0256, 0.9784], ["Ga", 0.3228, 0.6527, 0.3642], ["O", 0.4736, 0.8777, 0.5547], ["O", 0.6671, 0.6691, 0.996], ["O", 0.9667, 0.412, 0.3957], ["O", 0.9863, 0.6944, 0.0402], ["Ga", 0.9477, 0.9128, 0.4363], ["Ba", 0.8932, 0.0554, 0.6691], ["O", 0.7567, 0.5649, 0.7973], ["Ga", 0.9819, 0.3311, 0.5488], ["Ga", 0.3371, 0.6478, 0.9957], ["O", 0.8199, 0.1952, 0.9982], ["Ba", 0.7966, 0.7735, 0.8083], ["O", 0.5143, 0.0955, 0.7742], ["O", 0.5481, 0.3452, 0.5054], ["O", 0.8036, 0.8456, 0.607], ["Ga", 0.0998, 0.8233, 0.669], ["O", 0.6521, 0.2407, 0.1605], ["O", 0.0279, 0.9605, 0.312], ["O", 0.0774, 0.5726, 0.8424], ["Ga", 0.069, 0.73, 0.9201], ["Ba", 0.7255, 0.4423, 0.6292], ["O", 0.2138, 0.6186, 0.2583], ["O", 0.0667, 0.2325, 0.6395], ["Ba", 0.4706, 0.1416, 0.5661], ["O", 0.426, 0.3134, 0.7452], ["O", 0.4811, 0.2524, 0.287], ["O", 0.5023, 0.5329, 0.6406], ["O", 0.0076, 0.7791, 0.7844], ["Ga", 0.4529, 0.4653, 0.7725], ["Ba", 0.2527, 0.3829, 0.61], ["Ga", 0.832, 0.4269, 0.3135], ["Ba", 0.2509, 0.1938, 0.0146], ["Ba", 0.1663, 0.0867, 0.4712], ["Ba", 0.1353, 0.8208, 0.1811], ["O", 0.2232, 0.8822, 0.7364], ["O", 0.7507, 0.4207, 0.9939], ["O", 0.3025, 0.2532, 0.4597], ["Ga", 0.5245, 0.2392, 0.8368], ["Ba", 0.8155, 0.7616, 0.1465], ["O", 0.7041, 0.651, 0.4954], ["O", 0.3481, 0.5344, 0.4597], ["Ga", 0.7941, 0.2355, 0.1491], ["O", 0.8459, 0.132, 0.2544], ["O", 0.9047, 0.3302, 0.813], ["O", 0.473, 0.0491, 0.1576], ["O", 0.4254, 0.6967, 0.8872], ["Ba", 0.0627, 0.6165, 0.4259], ["Ga", 0.0293, 0.5874, 0.6893], ["O", 0.5533, 0.5226, 0.3491], ["O", 0.0944, 0.424, 0.1716], ["O", 0.0565, 0.4546, 0.6085], ["Ga", 0.0335, 0.2577, 0.7959], ["O", 0.4184, 0.6258, 0.1285], ["O", 0.3091, 0.5156, 0.7811], ["Ga", 0.5526, 0.7514, 0.9431], ["Ga", 0.6741, 0.5312, 0.9147], ["Ga", 0.2302, 0.8934, 0.8908], ["O", 0.051, 0.2046, 0.3355], ["O", 0.7483, 0.0179, 0.8117], ["O", 0.357, 0.0115, 0.404], ["O", 0.6509, 0.134, 0.4351]]}, "run_times": ["r²SCAN and HSE06 on the channel's crystal in our DFT code (4 atoms): 11 s on 16 vCPUs (Intel Xeon).", "melt, quench and vibrations of the glass with PET-MAD, 6 runs (113 atoms): 2,467 to 2,678 s each on 4 vCPUs (AMD EPYC).", "r²SCAN relaxation of the glass in our DFT code, 6 runs (113 atoms): 236 to 598 s each on 16 vCPUs (AMD EPYC, Intel Xeon).", "levels of the glass in our DFT code, once with HSE06 and twice with dielectric-dependent PBE0, 6 runs (113 atoms): 511 to 1,018 s each on 16 vCPUs (AMD EPYC, Intel Xeon).", "melt and quench of the insulator on the channel with PET-MAD, 10 runs (297 atoms): 653 to 1,509 s each on 16 vCPUs (AMD EPYC).", "r²SCAN relaxation of the stack in our DFT code, 10 runs (387 atoms): 439 to 1,197 s each on 16 vCPUs (Intel Xeon)."]}